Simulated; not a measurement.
{"formula": "CsBF4", "space_group": "Pnma", "property": "refractive index and optical absorption", "method": {"name": "r²SCAN by independent particles, moved to HSE06's gap, without excitons, local fields, phonons or spin–orbit coupling", "program": "dft", "known_error": "In our tests on 54 crystals with direct gaps over 1.2 eV, it missed the refractive index measured below the gap by 3% on average, while Abbe numbers were about a quarter too high, and absorption near the edge was often only half the measured."}, "notes": ["The onsets rest on HSE06's gap, which is too narrow in such halides, and leave out excitons, which lower a real edge and so take back part of that error. In our tests on five, that gap lay from 1.5 eV under the measured edge of absorption to 0.3 above it.", "The remaining notes are on the crystal's structure and ground state.", "The gap of a halide in r²SCAN is typically 25 to 35% too narrow, by our tests."], "caution": "The crystal's structure or ground state is in some doubt; see the notes after the results.", "structure": {"cell": {"a": 9.73, "b": 5.702, "c": 7.653}, "sites": [["Cs", "4c", 0.1967, 0.25, 0.1559], ["B", "4c", 0.0406, 0.25, 0.7047], ["F", "4c", 0.1237, 0.25, 0.556], ["F", "4c", 0.4013, 0.25, 0.8405], ["F", "8d", 0.0693, 0.0494, 0.806]], "relaxed_in": "r²SCAN", "starting_structure": "a measured one from the Crystallography Open Database"}, "values": {"refractive_index_at_long_wavelengths": 1.39, "electronic_permittivity": 1.92, "refractive_index_at_589_nm": 1.39, "birefringence_at_long_wavelengths": 0.002, "birefringence_at_589_nm": 0.002, "abbe_number": 120, "onset_of_direct_absorption_at_1_per_μm_eV": 10.76, "onset_above_band_gap_eV": 0.72, "onset_of_direct_absorption_at_10_per_μm_eV": 11.26, "direct_absorption_at_589_nm_per_μm": 0, "efficiency_of_an_ideal_solar_cell_0.5_μm_thick_by_direct_absorption_percent": 0.0}, "measured": ["Measured: refractive index 1.36 (orthorhombic, at 589 nm, approximate, same for all three axes).", "Measured: refractive index 1.35 (orthorhombic, single value listed)."], "ground_state": {"method": "r²SCAN", "program": "dft", "energy_above_hull_meV_per_atom": 0, "magnetic_order": "none"}, "notes_on_the_results": {"notes": ["Every transition is moved up by 1.33 eV, which makes the least direct gap 10.08 eV, as in HSE06. The band gap in HSE06 is 10.04 eV, and without phonons nothing is absorbed between the two.", "The transition across r²SCAN's least direct gap, at Γ, is weak: its Kane energy 2|p|²/m is 0.02 eV, as a mean over polarisations (0.07 along a, 0.00 along b and 0.00 along c). That is summed over the 3 transitions within about 0.03 eV of the lowest. The first transition at that point whose mean Kane energy is 1 eV or more lies 0.70 eV higher.", "Direct absorption that is under 1 per μm, but can still matter in a thick piece, begins at the least direct gap of 10.08 eV.", "The polarisations' onsets lie close together: their spread, from where one reaches 1 per μm to where all do, is 0.03 eV.", "Up to 17 eV, the mean ε₂, smoothed, has peaks of 1.6 at 13.0 eV and 2.9 at 16.1 eV.", "The remaining notes are on the crystal's structure and ground state.", "Learned potentials relaxed some other structures of this formula and put them higher, and DFT didn't calculate them, so one may still be lower."]}, "run_times": {"this_property": ["HSE06 single point with band energies (24 atoms, 18 k-points, bands at 6 k-points): 28 s on 16 vCPUs (AMD EPYC).", "r²SCAN single point with independent-particle optics, 2 runs (24 atoms, 54 k-points): 31 s (1 k-point for the optics, 73 empty bands) and 13 min (111 empty bands) on 4 vCPUs (AMD EPYC).", "Together these used 61 vCPU-minutes."]}}